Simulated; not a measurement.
{"formula": "Na2NiF5", "space_group": "C2/c", "property": "relaxed structure and formation energy", "method": {"name": "r²SCAN+U (U = 2.4 eV on Ni)", "program": "dft", "known_error": "On oxides and halides with a U in our tests, it missed measured formation enthalpies by 0.03 eV per atom and volumes by 1% on average. Its competing phases and elements may have used any of our builds. Put on one zero, their energies agreed within 0.13 meV per atom in nine of ten, but about one magnetic run in fifty ended in another state."}, "notes": ["A learned potential took the relaxation's first steps, and DFT finished it. No distortion of lower symmetry was looked for, except any that an order of spins or orbitals brings, so the crystal may be unstable against one.", "The hull is built from a list of measured and predicted phases of these elements, in the same method. Most of those were relaxed by a learned potential and then loosely by DFT, which in a few left the potential's cell as it was.", "The energies of the metals with a U, and of O₂, F₂ and Cl₂, each have a shift that is fitted to measured formation enthalpies.", "In our tests on fluorides of Cr and Co, the method favoured the metal's higher valence by about 0.2 eV per metal atom, which bears on the energy above the hull.", "A label such as F1 counts that element's sites, in the structure's order.", "The formation energy is relative to bcc Na, Ni's fitted energy and F₂'s fitted energy.", "In our tests on five chlorides and bromides, the gap in r²SCAN with a U was up to 1.5 eV too narrow. We have tested no fluoride, whose gap may be several eV too narrow.", "r²SCAN+U can choose the wrong magnetic order, or give one to a crystal that really has none."], "caution": "Some of these results are doubtful; see the notes after them.", "structure": {"cell": {"a": 11.472, "b": 5.203, "c": 7.484, "beta": 115.88}, "sites": [["Na", "8f", 0.1391, 0.4914, 0.2717], ["Ni", "4a", 0, 0, 0], ["F", "4e", 0, 0.157, 0.25], ["F", "8f", 0.0724, 0.2961, 0.9692], ["F", "8f", 0.1592, 0.1367, 0.6376]], "relaxed_in": "r²SCAN+U (U = 2.4 eV on Ni)", "before_relaxation": {"source": "a calculated one from the Alexandria database", "space_group": "C2/c", "cell": {"a": 11.573, "b": 5.35, "c": 7.462, "beta": 112.65}, "sites": [["Na", "8f", 0.1461, 0.4814, 0.2784], ["Ni", "4a", 0, 0, 0], ["F", "4e", 0, 0.1473, 0.25], ["F", "8f", 0.0806, 0.2953, 0.9756], ["F", "8f", 0.1571, 0.1558, 0.6253]]}}, "values": {"formation_energy_eV_per_atom": -2.497, "energy_above_hull_meV_per_atom": 9, "band_gap_eV": 1.88, "gap_is_direct": false, "least_direct_gap_eV": 1.9, "density_g_per_cm3": 3.3, "volume_Å3_per_atom": 12.56, "magnetic_order": "antiferromagnetic", "kind_of_order_is_decided_in_this_method": true, "net_moment_μB_per_formula_unit": 0.0, "dimensions_of_bonding": 3, "is_polar": false, "nearest_neighbours_Å": {"Ni–F": 1.81, "Na–F": 2.21}, "neighbours": {"Na": "6 F at 2.21 to 2.56 Å", "Ni": "6 F (4 at 1.81 and 2 at 2.04 Å) [NiF₆ octahedron, uneven bonds]", "F1": "2 Ni at 2.04 Å (133° apart) and 2 Na at 2.32 Å", "F2": "1 Ni at 1.81 Å and 3 Na (1 at 2.23, 1 at 2.29 and 1 at 2.56 Å)", "F3": "1 Ni at 1.81 Å and 2 Na at 2.21 and 2.24 Å"}, "shortest_distances_of_other_pairs_Å": {"Na–Na": 3.06, "Na–Ni": 3.22, "Ni–Ni": 3.74}, "lowest_mixture_of_other_formulas": [{"formula": "Na3NiF6", "space_group": "P2_1/c", "share_of_atoms": 0.417, "formation_energy_eV_per_atom": -2.602, "structure_is_from": "the Materials Project"}, {"formula": "Na2NiF6", "space_group": "P321", "share_of_atoms": 0.375, "formation_energy_eV_per_atom": -2.318, "structure_is_by_analogy": true}, {"formula": "NaNiF3", "space_group": "Pnma", "share_of_atoms": 0.208, "formation_energy_eV_per_atom": -2.61, "structure_is_from": "the Materials Project"}], "energy_above_that_mixture_meV_per_atom": 0}, "notes_on_the_results": {"notes": ["Through its 6 F, Na shares a face with 1 Na, edges with 1 Na and 2 Ni, and corners with 4 Na (Na–F–Na 112 to 115°) and 3 Ni. Through its 6 F, Ni shares edges with 4 Na, and corners with 6 Na and 2 Ni (Ni–F–Ni 133°).", "The crystal lies 9 meV per atom above another structure of this formula, one built by analogy with a form of Na₂MnF₅, in space group P2_1/c. That structure has a formation energy of −2.507 eV per atom and 12.1 Å³ per atom, and is listed with 32 atoms in its primitive cell. On its own mesh of k-points, that structure's gap is 1.8 eV in r²SCAN+U (a full calculation may find another magnetic order, and a gap that differs by about 1 eV).", "Occupations of the d shells' natural orbitals, out of 1 for each spin, with U = 2.4 eV on Ni: Ni, majority 1.00 × 3, 0.99, 0.46 and minority 1.00 × 3, 0.31, 0.19.", "The electrons with a U may settle in several states, and this is the lowest that a search found in this cell.", "The band gap is indirect, from the zone-boundary point k = (1, 0, −0.5) to the zone-boundary point k = (0.5, 0.5, −0.5). The least direct gap lies at the zone-boundary point k = (0.5, 0.5, −0.5). Here k is in the reciprocal axes of the conventional cell."]}, "run_times": {"relaxation_and_ground_state": ["The learned potential PET-OMat, first guess at the structure, which DFT may not use (16 atoms): 11 s on 4 vCPUs (AMD EPYC).", "r²SCAN+U single point, 13 runs: from 8 s (16 atoms, 36 k-points, light settings) to 32 s (16 atoms, 60 k-points, spin-polarised) on 4 vCPUs (Intel Xeon), summing to 4.3 min.", "r²SCAN+U single point, 7 runs (spin-polarised): from 5 s (32 atoms, 18 k-points, light settings) to 26 s (32 atoms, 24 k-points, light settings) on 16 vCPUs, summing to 1.9 min.", "r²SCAN+U search for the lowest filling of the orbitals, 3 runs (16 atoms, spin-polarised, light settings): from 32 s (15 k-points) to 6.4 min (12 k-points) on 4 vCPUs (Intel Xeon), summing to 8.1 min.", "r²SCAN+U relaxation, 2 runs (16 atoms, 60 k-points, spin-polarised): 18 s (7 steps) and 28 s (5 steps) on 16 vCPUs (Intel Xeon).", "r²SCAN+U single point with band energies, 2 runs (16 atoms, 200 k-points, spin-polarised): 28 s (bands at 37 k-points) and 46 s (bands at 152 k-points) on 16 vCPUs (Intel Xeon).", "Together these used 1.9 vCPU-hours."]}}